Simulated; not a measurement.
{"formula": "LaZrCu2", "space_group": "P4/mmm", "property": "orbital make-up of the electronic states", "method": {"name": "r²SCAN, with Löwdin's projections of the states", "program": "our DFT code", "known_error": "In our tests on 61 crystals, our DFT code and VASP agreed within 0.05 eV on a centre and 1 point on a share nine times in ten, but another choice of orbitals often changes a share by 10 to 60% of itself, and typically moves a centre by 0.1 eV, or by 0.3 for an early metal's d and 0.7 for a metal's p."}, "notes": ["Our DFT code projects the states on free atoms' orbitals, made orthogonal by Löwdin's method, and our own script averages over energy, so counts and shares are approximate.", "A shell's centre is the mean energy of the middle 80% of its filled states, over all its element's atoms, and its marks are the means around their 10% and 90% points. Its count includes its share of the bonds, so a formally empty shell has one too.", "Energies are from the Fermi level, and states are counted down to −12 eV, or −17 for La 5d and Zr 4d. A shell may have gaps between its marks, so its centre is a mean and needn't be a level. Weight in a distant band can pull a mark far out, and the centre too.", "Densities of states are of both spins, and are converged to about 5%, except beside narrow peaks and in dips. Those at the Fermi level are averaged over about 0.1 eV, so beside a steep edge they take in its tail.", "The rest of the states lies in shells that aren't named, such as most elements' outer s, or in no orbital, as between the atoms. Most metals' empty p shells aren't projected on, so their neighbours' counts and shares take in part of that weight.", "The d shell of La is wide enough to take in part of the neighbours' states, so its weight in the filled states and at the Fermi level can be too high.", "The f shell of La is empty in the free atom, so its count is mixed in from other states, and its weight in the filled states and at the Fermi level depends much on the projection."], "caution": "The crystal's structure or ground state is in some doubt; see the notes after the results.", "values": {"filled_shells": {"La 5d": {"electrons_per_atom": 2.5, "centre_eV": -1.64, "lower_mark_eV": -4.1, "upper_mark_eV": -0.2}, "La 4f": {"electrons_per_atom": 0.2, "centre_eV": -1.32, "lower_mark_eV": -3.5, "upper_mark_eV": -0.1}, "Zr 4d": {"electrons_per_atom": 3.2, "centre_eV": -2.05, "lower_mark_eV": -4.3, "upper_mark_eV": -0.2}, "Cu 3d": {"electrons_per_atom": 9.6, "centre_eV": -3.27, "lower_mark_eV": -3.9, "upper_mark_eV": -2.6}}, "states_at_the_fermi_level_per_eV_per_atom": 0.86, "mean_states_per_eV_per_atom_in_ranges_from_the_fermi_level": {"−1.5 to 0 eV": 0.74, "−0.3 to 0 eV": 0.98, "0 to 0.3 eV": 0.77, "0 to 1.5 eV": 0.87}, "shares_at_the_fermi_level_percent": {"Zr 4d": 36, "La 5d": 35, "Cu 3d": 9, "La 4f": 3, "the rest": 17}, "states_at_the_fermi_level_per_eV_per_atom_of_its_element": {"La 5d": 1.19, "La 4f": 0.12, "Zr 4d": 1.23, "Cu 3d": 0.16}}, "structure": {"cell": {"a": 3.383, "c": 7.133}, "sites": [["La", "1a", 0, 0, 0], ["Zr", "1b", 0, 0, 0.5], ["Cu", "2h", 0.5, 0.5, 0.3066]], "relaxed_in": "r²SCAN", "starting_structure": "a calculated one from the Alexandria database"}, "ground_state": {"method": "r²SCAN", "program": "our DFT code", "energy_above_hull_meV_per_atom": 73, "magnetic_order": "ferromagnetic"}, "notes_on_the_results": {"notes": ["Within 1.5 eV of the Fermi level the density of states, per eV and atom and averaged over about 0.1 eV, is highest (1.31) at the upper end of that range. Within 1.5 eV of the Fermi level it is lowest (0.37) at the lower end of that range.", "The remaining notes are on the crystal's structure and ground state.", "DFT often gives a metal weak moments that the real one lacks, so this one's may not be real."]}, "run_times": {"this_property": ["Our DFT code, r²SCAN single point with density of states (4 atoms, 605 k-points, 3,249-point k-mesh for the density of states, spin-polarised): 47 s on 4 vCPUs (AMD EPYC)."]}}